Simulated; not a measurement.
{"formula": "HfCrAl4", "space_group": "Pmma", "property": "magnetic moments under pressure", "method": {"name": "r²SCAN, from cells of slightly less and more volume with the shape and atoms relaxed, at 0 K", "program": "dft", "known_error": "In our tests of r²SCAN on three strongly magnetic metals, the net moment's fall with pressure was within 12% of the measured one in two of them, but three times too small in YFe₂, and in 29 crystals whose d ln m/d ln V was 1 or more, another meta-GGA found no magnetic order in half, and typically differed by a factor of two in the rest."}, "notes": ["The values leave out spin–orbit coupling.", "The remaining notes are on the crystal's structure and ground state.", "r²SCAN puts the magnetic metals Cr, Fe and Co too low in energy beside many of their compounds, so one that has been made can seem unstable, most of all where that element is among its competing phases.", "r²SCAN can give a metal moments that are too large, or that the real one lacks, and can choose the wrong order."], "values": {"log_moment_slope_with_log_volume": 2.29, "hydrostatic_bulk_modulus_GPa": 103}, "structure": {"cell": {"a": 7.665, "b": 3.945, "c": 6.575}, "sites": [["Hf", "2e", 0.25, 0, 0.3735], ["Cr", "2e", 0.25, 0, 0.7852], ["Al", "2a", 0, 0, 0], ["Al", "2f", 0.25, 0.5, 0.0459], ["Al", "4j", 0.0591, 0.5, 0.6839]], "relaxed_in": "r²SCAN", "starting_structure": "a guess, made by putting other elements into a known structure and scaling its cell"}, "ground_state": {"method": "r²SCAN", "program": "dft", "energy_above_hull_meV_per_atom": 255, "magnetic_order": "antiferromagnetic"}, "notes_on_the_results": {"notes": ["With 2% less and more volume (steps of 0.02 in ln V), and the shape and atoms relaxed, in the same magnetic order, the pressure changes by +2.15 and −1.98 GPa, which is a bulk modulus of 103 GPa. Each 1% of volume changes a by 0.40%, b by 0.34% and c by 0.26%.", "The integral of the spin density's size, which is 0.48 μB per atom, changes by −4.56% when squeezed and by +4.61% when stretched, so d ln m/d ln V is 2.29."]}, "run_times": {"this_property": ["r²SCAN relaxation in a fixed cell, 6 runs (24 atoms, 240 k-points, spin-polarised): from 43 s (1 step) to 2.6 min (4 steps) on 16 vCPUs (Intel Xeon), summing to 11 min."]}}